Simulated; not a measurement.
{"title": "Si₂H₆(g) → Si₂H₅* + H*, at the two atoms of one dimer (bare Si and bare Si) on Si(001)-2×1, with one Sn atom in the nearest like top site that isn't bonded to the site", "sort": "dissociative adsorption", "process": "epitaxy on Si from the vapour, or its doping, pretreatment or contamination", "equation": "Si₂H₆(g) → Si₂H₅* + H*", "surface": "Si(001)-2×1, with one Sn atom in the nearest like top site that isn't bonded to the site: rows of dimers, eight to a cell. It is clean. The site is the two atoms of one dimer (Si and Si), which are bare. In the equation, * marks a group on the surface.", "molecules": ["disilane"], "series": [{"series": "dissociative adsorption, as a guest atom changes (reaction: Si₂H₆(g) → Si₂H₅* + H*; crystal: Si; face: (001)-2×1; cover of the other sites: none; at the two atoms of one dimer (bare Si and bare Si))", "what_changes": "a guest atom", "here": "with one Sn atom in the nearest like top site that isn't bonded to the site"}, {"series": "dissociative adsorption, as the reaction changes (crystal: Si; face: (001)-2×1; cover of the other sites: none; a guest atom: with one Sn atom in the nearest like top site that isn't bonded to the site; at the two atoms of one dimer (bare Si and bare Si))", "what_changes": "the reaction", "here": "Si₂H₆(g) → Si₂H₅* + H*"}], "method": {"slab": "The slab has 7 atomic layers, and was built at the bulk's r²SCAN+rVV10 lattice constants. Its lowest two layers are held, as is the underside's ending of H. The top's reconstruction and cover were chosen, and weren't tested against others. For this record DFT relaxed all but the 64 held atoms of the slab's 144 (SnSi₁₁₁H₃₂), in a periodic cell of 15.37 by 15.37 Å at 90° (2.36 nm²) that is 27.5 Å high.", "dft": "Plane-wave PAW DFT in our DFT code, with a cutoff of 510 eV (around which the plane waves fade out), the single k-point (0.25, 0.25), Gaussian smearing of 0.02 eV and a dipole correction. Each gas is one molecule in a box, at the same cutoff. Structures were converged on r²SCAN+rVV10's own forces, to 0.03 eV/Å unless a doubt says otherwise, by our optimiser, in which a learned potential only chooses the next point. Each energy is then a single point with a search for lower electronic states, magnetic ones included. The values in HSE06-D3(BJ), rev-vdW-DF2 and RPBE are such single points on r²SCAN+rVV10's structures, and not those methods' own minima or saddles. RPBE has no dispersion term, so can put a state that dispersion binds, as it does a large adsorbed molecule, far too high.", "search": "Paths were searched with the potential PET-MAD (PET-MAD-S 1.6, learned from r²SCAN without spin), with D3(BJ) added. From 2 choices of reacting atoms it relaxed 219 poses with the bonds half made, tried to climb from 35 of them to saddles, and drove the bonds from 20 other starts, and found 12 paths, repeats included. Some of those tries were on this slab with its other bare atoms of group IV capped by H, since the potential can let them catch the fragments. A saddle from there was only a first guess on the bare slab. 3 of the lowest paths were then tried in DFT. The record gives one that runs downhill from the gas if there is one, and otherwise the lowest, preferring those without side reactions. Each saddle has a negative curvature in DFT, and was followed down on both sides. A lower path, or another reaction altogether, may exist. Any barrier between the gas and the path's start wasn't searched for in DFT.", "zero_point_terms": "They are harmonic, from the vibrations of 14 atoms at and around the reacting bonds, with all the others held. Each is for r²SCAN+rVV10's own states, and needn't suit a method whose value is between others.", "warnings": "The optimiser's points go through the program's interface for dynamics, which can warn of a trajectory's energy whenever the search jumps to an unrelated structure. A real change of electronic state at a given structure shows against its single point, and is then listed as a doubt."}, "known_errors": ["This sort of step missed our check against measurements. Against 3 measured activation energies of hydrides' and HCl's sticking on Si(001) and Ge(001), with zero-point terms added and the lowest of our mechanisms for each, r²SCAN+rVV10 was off by 0.33 eV on average (98% of their mean size), and too low in each. On the same structures the error was 0.26 eV (77%) in HSE06-D3(BJ), 0.21 eV (62%) in rev-vdW-DF2, 0.19 eV (57%) in RPBE. An apparent activation energy of sticking is only a rough measure of the saddle's energy from the gas.", "In 94 random steps of this kind, a second search with two to four times the tries found a path more than 0.1 eV lower, or one with no barrier, in 6, where barriers averaged 1.0 eV. Six slower ones hadn't ended, and neither search can find a mechanism that wasn't among its routes.", "On our structures, mostly of non-metals, VASP's single points repeated 133 of r²SCAN+rVV10's barriers to 0.008 eV on average (1% of their mean size), and 159 reaction energies to 0.012 eV (1%). A finer k-mesh moved such values by under 0.01 eV on average (under 1%), and by 0.17 eV at most.", "Energies are electronic ones, extrapolated to no smearing, with no zero-point, thermal or entropy terms and no spin–orbit coupling. They hold for this slab and coverage, and the slab's size wasn't varied for this case."], "doubts": ["Some of these results are doubtful; see the notes after them."], "reacting_bonds": {"site_and_mechanism": "Si₂H₅ goes to a surface Si atom and H to the other", "bonds_to_form": ["Si146–Si12", "H147–Si11"], "bonds_to_break": ["Si146–H147"]}, "outcome": "One saddle was found on the path.", "values": [{"quantity": "barrier", "definition": "The energy of the saddle less that of the adsorbed complex. The path itself starts 0.09 eV above the latter, and no barrier between those two was calculated.", "eV": {"r²SCAN+rVV10": 0.22, "HSE06-D3(BJ)": 0.26, "rev-vdW-DF2": 0.3, "RPBE": 0.23}, "agreement": "The slab's 3 methods with dispersion span 0.08 eV, or 36% of r²SCAN+rVV10's value.", "zero_point_term_to_add_eV": {"r²SCAN+rVV10": -0.02}}, {"quantity": "saddle's energy from the gas", "definition": "The energy of the saddle less that of the reactants apart. It's negative where the saddle lies below the gas's level.", "eV": {"r²SCAN+rVV10": -0.41, "HSE06-D3(BJ)": -0.57, "rev-vdW-DF2": -0.3, "RPBE": 0.36}, "agreement": "The slab's 3 methods with dispersion agree on the sign, and span 0.27 eV, or 66% of r²SCAN+rVV10's value. RPBE, without dispersion, has the opposite sign to r²SCAN+rVV10.", "zero_point_term_to_add_eV": {"r²SCAN+rVV10": 0.0}}, {"quantity": "reverse barrier", "definition": "The energy of the saddle less that of the path's end.", "eV": {"r²SCAN+rVV10": 2.07, "HSE06-D3(BJ)": 2.07, "rev-vdW-DF2": 1.95, "RPBE": 1.9}, "agreement": "The slab's 3 methods with dispersion span 0.12 eV, or 6% of r²SCAN+rVV10's value.", "zero_point_term_to_add_eV": {"r²SCAN+rVV10": -0.04}}, {"quantity": "largest rise", "definition": "Each method's own largest rise from one state to a later one, between the reactants and the products, among the states that it calculated. In r²SCAN+rVV10 it's from the adsorbed complex to the saddle.", "eV": {"r²SCAN+rVV10": 0.22, "HSE06-D3(BJ)": 0.26, "rev-vdW-DF2": 0.3, "RPBE": 0.36}, "agreement": "The slab's 3 methods with dispersion span 0.08 eV, or 36% of r²SCAN+rVV10's value.", "zero_point_term_to_add_eV": {"r²SCAN+rVV10": -0.02}}, {"quantity": "adsorption energy", "definition": "The energy of the adsorbed complex less that of the reactants apart. It's negative where the gas binds, before it reacts. Only places near the reacting sites were searched.", "eV": {"r²SCAN+rVV10": -0.63, "HSE06-D3(BJ)": -0.83, "rev-vdW-DF2": -0.6, "RPBE": 0.14}, "agreement": "The slab's 3 methods with dispersion agree on the sign, and span 0.23 eV, or 37% of r²SCAN+rVV10's value. RPBE, without dispersion, has the opposite sign to r²SCAN+rVV10.", "zero_point_term_to_add_eV": {"r²SCAN+rVV10": 0.02}}, {"quantity": "reaction energy", "definition": "The energy of the path's end less that of the reactants apart. It's negative where the step releases energy. The product is the minimum in which this path ends, and may not be the lowest.", "eV": {"r²SCAN+rVV10": -2.48, "HSE06-D3(BJ)": -2.64, "rev-vdW-DF2": -2.25, "RPBE": -1.54}, "agreement": "The slab's 3 methods with dispersion agree on the sign, and span 0.39 eV, or 16% of r²SCAN+rVV10's value. RPBE, without dispersion, has the same sign as r²SCAN+rVV10.", "zero_point_term_to_add_eV": {"r²SCAN+rVV10": 0.04}}, {"quantity": "reaction energy to the lowest product found", "definition": "The same equation's energy, to the lowest product of a separate search over sites and conformers, which a learned potential proposed and DFT relaxed. No path to that product was calculated. This case's series take this value. Its route or site, before it relaxed: Si₂H₅ goes to a surface Si atom and H to the other. In it Si11 is bonded to H147, Si23, Si27 and Si12; Si12 is bonded to Si146, Si24, Si28 and Si11; Si146 is bonded to H148, H149, Si12 and Si145; H147 is bonded to Si11. It's also held by Si8–H151.", "eV": {"r²SCAN+rVV10": -2.57, "HSE06-D3(BJ)": -2.69, "rev-vdW-DF2": -2.32, "RPBE": -1.64}, "agreement": "The slab's 3 methods with dispersion agree on the sign, and span 0.37 eV, or 14% of r²SCAN+rVV10's value. RPBE, without dispersion, has the same sign as r²SCAN+rVV10."}], "rate_constants": {"about": "log₁₀ of rates in s⁻¹ over one saddle at one site, by harmonic transition-state theory. Each takes its method's energies, and r²SCAN+rVV10's quantum vibrations of the atoms that the zero-point terms cover, with those under 50 cm⁻¹ raised to that. The spread is that of the methods with dispersion. It isn't the whole error, since tunnelling, other paths, anharmonic motion and the other atoms' entropy are left out. None is given where a barrier is too low for the theory, or from a molecule that the method binds by under 3kT. They haven't been checked against measurements, and aren't rates of growth or etching.", "tables": [{"of": "From the gas over the saddle. It's for a free site and an ideal gas at 1 Torr, and holds while adsorbed molecules mostly desorb again. None is given where they would mostly fill the site.", "rates": [{"celsius": 400, "log10_per_second": {"r²SCAN+rVV10": 3.8, "HSE06-D3(BJ)": null, "rev-vdW-DF2": 3.0, "RPBE": -2.0}}, {"celsius": 600, "log10_per_second": {"r²SCAN+rVV10": 3.2, "HSE06-D3(BJ)": 4.1, "rev-vdW-DF2": 2.6, "RPBE": -1.3}, "spread_in_decades": 1.5}, {"celsius": 800, "log10_per_second": {"r²SCAN+rVV10": 2.9, "HSE06-D3(BJ)": 3.6, "rev-vdW-DF2": 2.4, "RPBE": -0.7}, "spread_in_decades": 1.2}, {"celsius": 1000, "log10_per_second": {"r²SCAN+rVV10": 2.7, "HSE06-D3(BJ)": 3.3, "rev-vdW-DF2": 2.3, "RPBE": -0.4}, "spread_in_decades": 1.0}]}, {"of": "From the adsorbed complex over the saddle. The molecule can desorb instead, so this doesn't rank gases by how readily they react.", "rates": [{"celsius": 400, "log10_per_second": {"r²SCAN+rVV10": 10.1, "HSE06-D3(BJ)": 9.8, "rev-vdW-DF2": 9.5, "RPBE": null}, "spread_in_decades": 0.6}, {"celsius": 600, "log10_per_second": {"r²SCAN+rVV10": 10.4, "HSE06-D3(BJ)": 10.2, "rev-vdW-DF2": 9.9, "RPBE": null}, "spread_in_decades": 0.5}, {"celsius": 800, "log10_per_second": {"r²SCAN+rVV10": 10.6, "HSE06-D3(BJ)": 10.4, "rev-vdW-DF2": 10.2, "RPBE": null}, "spread_in_decades": 0.4}, {"celsius": 1000, "log10_per_second": {"r²SCAN+rVV10": 10.8, "HSE06-D3(BJ)": 10.6, "rev-vdW-DF2": 10.4, "RPBE": null}, "spread_in_decades": 0.4}]}, {"of": "Backwards from the path's end over the saddle.", "rates": [{"celsius": 400, "log10_per_second": {"r²SCAN+rVV10": -2.4, "HSE06-D3(BJ)": -2.4, "rev-vdW-DF2": -1.5, "RPBE": -1.1}, "spread_in_decades": 0.9}, {"celsius": 600, "log10_per_second": {"r²SCAN+rVV10": 1.1, "HSE06-D3(BJ)": 1.1, "rev-vdW-DF2": 1.8, "RPBE": 2.1}, "spread_in_decades": 0.7}, {"celsius": 800, "log10_per_second": {"r²SCAN+rVV10": 3.3, "HSE06-D3(BJ)": 3.3, "rev-vdW-DF2": 3.9, "RPBE": 4.1}, "spread_in_decades": 0.6}, {"celsius": 1000, "log10_per_second": {"r²SCAN+rVV10": 4.8, "HSE06-D3(BJ)": 4.8, "rev-vdW-DF2": 5.3, "RPBE": 5.5}, "spread_in_decades": 0.5}]}]}, "notes": ["HSE06-D3(BJ)'s values are less sure, since the program warned of the surface before the step, the saddle, the path's end and the adsorbed complex (dispersion reference change)."], "states": {"about": "All of these are r²SCAN+rVV10's, unless a key names another method. An atom's number is its place in the cell, and a bonded neighbour is any atom within about 1.3 times the sum of the covalent radii, which at a saddle can be a mere contact. Energies count from the surface before the step, with any arriving gas far away. An imaginary wavenumber is from DFT's curvature along a direction that the optimiser's model gave, so its size is a lower limit. Stiff vibrations are the harmonic ones above 1300 cm⁻¹, of the atoms around the reacting bonds alone. Bader's charges are left out where their basins were doubtful, and on a slab with covalent bonds between like atoms, where their signs can mislead. Löwdin's are on another scale, and are too positive by the electrons that their orbitals miss, as their mean shows. A slab's gap and edges are those of the whole thin slab at its k-points, surface states and underside included, so they aren't the material's own. Those points omit Γ, so they can overstate even the slab's gap, and serve only to compare states. Where a molecule has no bound empty level, its LUMO is a state of its box. The dipole is the whole cell's, and is positive where its positive end is on top.", "in_order": [{"state": "the surface before the step", "is": "a minimum", "bonded_neighbours_Å": {"Si11": "Si23 2.31, Si27 2.31, Si12 2.34", "Si12": "Si11 2.34, Si28 2.38, Si24 2.39"}, "loewdin_charges_e": {"Si11": 0.24, "Si12": -0.13, "mean of all atoms": 0.04}, "gap_eV": {"r²SCAN+rVV10": 0.61, "HSE06-D3(BJ)": 0.98}, "band_edges_from_the_vacuum_eV": {"r²SCAN+rVV10": {"highest_filled": -5.31, "lowest_empty": -4.7}, "HSE06-D3(BJ)": {"highest_filled": -5.47, "lowest_empty": -4.48}}, "dipole_e_Å": -0.27}, {"state": "the arriving gas", "is": "a molecule of Si₂H₆", "lengths_Å": {"Si146–H147": 1.48}, "stiff_vibrations_per_cm": [2209, 2214, 2215, 2216, 2224, 2225], "bonded_neighbours_Å": {"Si146": "H149 1.48, H148 1.48, H147 1.48, Si145 2.34", "H147": "Si146 1.48"}, "loewdin_charges_e": {"Si146": 0.4, "H147": -0.07, "mean of all atoms": 0.05}, "homo_lumo_gap_eV": {"r²SCAN+rVV10": 7.19, "HSE06-D3(BJ)": 7.45}}, {"state": "the adsorbed complex", "is": "a minimum off the path, the lowest that was found with the gas whole, which may lie at another site", "energy_eV": -0.63, "lengths_Å": {"Si146–H147": 1.48, "H150–Si14": 1.79, "Si145–Si14": 3.13}, "stiff_vibrations_per_cm": [1837, 2211, 2220, 2227, 2229, 2250], "bonded_neighbours_Å": {"Si14": "H150 1.79, Si30 2.35, Si26 2.35, Si13 2.40", "Si145": "H152 1.48, H151 1.48, H150 1.56, Si146 2.34", "Si146": "H149 1.48, H147 1.48, H148 1.48, Si145 2.34", "H147": "Si146 1.48", "H150": "Si145 1.56, Si14 1.79"}, "loewdin_charges_e": {"Si14": 0.24, "Si145": 0.5, "Si146": 0.4, "H147": -0.07, "H150": -0.09, "mean of all atoms": 0.04}, "gap_eV": {"r²SCAN+rVV10": 0.64, "HSE06-D3(BJ)": 1.02}, "dipole_e_Å": 0.09, "other_bonds_since_the_reactants": "Si14–H150 formed"}, {"state": "the path's start", "is": "a minimum", "energy_eV": -0.54, "lengths_Å": {"Si146–Si12": 3.44, "H147–Si11": 1.76, "Si146–H147": 1.57}}, {"state": "the saddle", "is": "a saddle", "energy_eV": -0.41, "lengths_Å": {"Si146–Si12": 2.9, "H147–Si11": 1.62, "Si146–H147": 1.69}, "angles_deg": {"H147–Si146–Si12": 78, "Si146–H147–Si11": 119}, "imaginary_wavenumber_per_cm": 147, "stiff_vibrations_per_cm": [1657, 1751, 2130, 2196, 2218, 2227], "bonded_neighbours_Å": {"Si11": "H147 1.62, Si27 2.33, Si23 2.35, Si12 2.39, Si146 2.85", "Si12": "Si28 2.35, Si24 2.39, Si11 2.39, Si146 2.90", "Si146": "H148 1.48, H149 1.50, H147 1.69, Si145 2.33, Si11 2.85, Si12 2.90", "H147": "Si11 1.62, Si146 1.69"}, "loewdin_charges_e": {"Si11": 0.23, "Si12": -0.2, "Si146": 0.47, "H147": -0.05, "mean of all atoms": 0.04}, "gap_eV": {"r²SCAN+rVV10": 0.65, "HSE06-D3(BJ)": 1.03}, "dipole_e_Å": 0.06}, {"state": "the path's end", "is": "a minimum", "energy_eV": -2.48, "lengths_Å": {"Si146–Si12": 2.34, "H147–Si11": 1.49, "Si146–H147": 3.89}, "stiff_vibrations_per_cm": [1789, 2147, 2175, 2190, 2206, 2219], "bonded_neighbours_Å": {"Si11": "H147 1.49, Si27 2.35, Si23 2.35, Si12 2.41", "Si12": "Si146 2.34, Si28 2.36, Si24 2.37, Si11 2.41", "Si146": "H149 1.49, H148 1.49, Si12 2.34, Si145 2.35", "H147": "Si11 1.49"}, "loewdin_charges_e": {"Si11": 0.16, "Si12": 0.02, "Si146": 0.27, "H147": -0.05, "mean of all atoms": 0.04}, "gap_eV": {"r²SCAN+rVV10": 0.64, "HSE06-D3(BJ)": 1.02}, "dipole_e_Å": 0.05, "other_bonds_since_the_reactants": "Si16–H150 formed"}]}, "structures": {"about": "Positions in Å of the reacting groups and the atoms that hold them, with the vacuum along +z. The slab is periodic in its plane, so two bonded atoms may be printed a cell apart. The minima and saddles are r²SCAN+rVV10's.", "the path's start": "Si11 8.59 7.73 14.66; Si12 10.92 7.68 15.23; Si16 10.53 11.51 14.56; Si23 7.77 5.71 13.84; Si24 11.46 5.85 13.79; Si27 7.81 9.74 13.75; Si28 11.43 9.51 13.79; Si145 10.17 9.46 18.14; Si146 8.49 7.90 17.65; H147 7.85 8.04 16.23; H148 8.94 6.49 17.72; H149 7.25 8.07 18.46; H150 10.76 10.13 16.95; H151 9.57 10.50 19.01; H152 11.21 8.73 18.89", "the saddle": "Si11 8.53 7.75 14.68; Si12 10.89 7.78 15.11; Si16 10.57 11.49 14.66; Si23 7.77 5.70 13.84; Si24 11.47 5.85 13.82; Si27 7.80 9.74 13.70; Si28 11.40 9.55 13.66; Si145 10.76 10.11 17.62; Si146 9.20 8.39 17.38; H147 8.05 7.93 16.22; H148 9.69 7.11 17.93; H149 7.97 8.79 18.15; H150 11.24 10.79 16.31; H151 10.27 11.26 18.41; H152 11.99 9.52 18.20", "the path's end": "Si11 8.34 7.73 14.94; Si12 10.75 7.72 14.95; Si16 10.54 11.52 14.71; Si23 7.78 5.74 13.82; Si24 11.45 5.79 13.77; Si27 7.80 9.70 13.78; Si28 11.39 9.59 13.66; Si145 12.23 10.44 17.11; Si146 11.68 8.16 17.05; H147 7.87 7.74 16.36; H148 13.00 7.48 17.23; H149 10.81 7.82 18.20; H150 11.14 11.31 16.40; H151 12.29 11.08 18.45; H152 13.47 10.74 16.34"}, "notes_on_the_results": {"doubts": ["The program warned of the lowest product in HSE06-D3(BJ) (dispersion reference change)."]}, "run_times": ["relaxations with the learned potential PET-MAD and D3(BJ) (144 atoms): 76 s on 8 vCPUs (AMD EPYC).", "r²SCAN+rVV10 relaxation in our DFT code, with the learned potential PET-MAD choosing the steps, 11 runs (144 to 152 atoms): 69 to 214 s each on 16 vCPUs (AMD EPYC).", "r²SCAN+rVV10 single point in our DFT code, with a search for lower electronic states, 14 runs (144 to 152 atoms): 183 to 444 s each on 16 vCPUs (AMD EPYC, AMD EPYC 9755, Intel Xeon, Intel Xeon 6975P-C).", "search for the step's paths with the learned potential PET-MAD and D3(BJ), 2 runs (152 to 166 atoms): 4,663 to 4,667 s each on 16 vCPUs (AMD EPYC).", "r²SCAN+rVV10 relaxation of a molecule in our DFT code, with the learned potential PET-MAD choosing the steps (8 atoms): 16 s on 8 vCPUs (AMD EPYC).", "r²SCAN+rVV10 single point of a molecule in our DFT code, with a search for lower electronic states (8 atoms): 25 s on 8 vCPUs (AMD EPYC).", "r²SCAN+rVV10 search for saddles and their ends in our DFT code, with the learned potential PET-MAD choosing the steps (152 atoms): 1,327 s on 16 vCPUs (AMD EPYC).", "search for the lowest product with the learned potential PET-MAD and D3(BJ) (152 atoms): 504 s on 16 vCPUs (Intel Xeon).", "rev-vdW-DF2 single point in our DFT code, with a search for lower electronic states, 2 runs (144 to 152 atoms): 139 to 164 s each on 16 vCPUs (AMD EPYC, AMD EPYC 9755).", "RPBE single point in our DFT code, with a search for lower electronic states, 2 runs (144 to 152 atoms): 69 to 80 s each on 16 vCPUs (AMD EPYC).", "HSE06-D3(BJ) single point in our DFT code, with a search for lower electronic states (152 atoms): 22 s on one H100.", "rev-vdW-DF2 single point of a molecule in our DFT code, with a search for lower electronic states (8 atoms): 11 s on 8 vCPUs (AMD EPYC).", "RPBE single point of a molecule in our DFT code, with a search for lower electronic states (8 atoms): 6 s on 8 vCPUs (AMD EPYC).", "HSE06-D3(BJ) single point of a molecule in our DFT code, with a search for lower electronic states (8 atoms): 13 s on 8 vCPUs (AMD EPYC).", "HSE06-D3(BJ) single point in our DFT code, with a search for lower electronic states (144 atoms): 24 s on one H200.", "rev-vdW-DF2 single points on 3 structures in our DFT code, with a search for lower electronic states (152 atoms): 311 s on 16 vCPUs (AMD EPYC).", "RPBE single points on 3 structures in our DFT code, with a search for lower electronic states (152 atoms): 227 s on 16 vCPUs (AMD EPYC).", "HSE06-D3(BJ) single points on 3 structures in our DFT code, with a search for lower electronic states (152 atoms): 55 s on one H200.", "r²SCAN+rVV10 force constants by finite differences in our DFT code, 4 runs (144 to 152 atoms): 632 to 1,505 s each on 16 vCPUs (AMD EPYC, Intel Xeon).", "r²SCAN+rVV10 force constants by finite differences in our DFT code (8 atoms): 80 s on 8 vCPUs (AMD EPYC)."]}